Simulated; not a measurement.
{"what": "The passage of one Fe atom through graphene with a trivacancy.", "series": ["Metals through graphene with a trivacancy (the metal changes)", "Fe through openings in graphene (the opening changes)"], "method": "Plane-wave PAW DFT in our DFT code, with a smooth cutoff about 510 eV, Gaussian smearing of 0.05 eV, a dipole correction and a search for lower electronic states at each minimum and top. Structures, and every value that names no other method, are from r²SCAN+rVV10 on a shifted 2×2 k-mesh, at its own lattice constant. The values of HSE06+rVV10, rev-vdW-DF2, RPBE are single points at those structures, and not their own minima or saddles. HSE06's rVV10 has our DFT code's own fitted damping. RPBE has no dispersion. Each value under energies includes the change that r²SCAN+rVV10 gave on a shifted 4×4 k-mesh. The periodic cell is neutral, with one guest, and the sheet free-standing, with no substrate, metal film or field. Energies are static, with no zero-point or thermal terms, and with collinear spin and no spin–orbit coupling.", "search": "The learned potential PET-MAD-S 1.6 proposed the structures: it dropped the atom on up to ten spots of each face (or of one, where they're alike) and put it at 16 random places in the sheet, all within 2.9 Å of the defect's middle, and relaxed 1 way through, of which 1 had its minima relaxed in DFT. The minima and tops given here were then relaxed in r²SCAN+rVV10, with every atom free and the cell fixed, the tops by a climbing elastic band. The atom was also dropped into the widest channel in r²SCAN+rVV10 itself. The path is the lowest over all those hops, which may be joined through copies by symmetry. Hops that looked far lower than the highest weren't climbed. No path was tried on which the atom stays behind in place of one of the sheet's, so a lower route may exist.", "lab_check": "The barriers are unchecked, as we found no measured one for a metal's passage through a known opening. Against related measurements, mostly on supported sheets or bulk crystals, r²SCAN+rVV10 missed two of our marks. Taking a top under the free atom's energy plus 0.3 eV as passable, it gave 4 of 5 reported outcomes (3 of them inferred with DFT's help), but not the only one that was blocked, Au at bilayer silica. For K on graphene it gave a binding 46% (0.46 eV) stronger, and a height just over 7% lower, than those on graphite, against marks of 25% and 7%. It met our marks on 6 bond lengths in graphene's holes (1.2% off on average; 4 are EXAFS fits of N-doped carbon powders) and on adatoms' sites and magnetism (5 of 6 right, but not Co's site).", "known_errors": "The search can miss a lower path or minimum. A second one, with other random starts and twice the effort, moved 5 of 58 random cases' barriers by over 0.1 eV: one down by 0.4 eV (53%), and four up by 8 to 14%. Another learned potential led DFT to a barrier over 0.1 eV lower in 2 of 27 (by 4 to 5%), and to such a deeper minimum in 1 of 28 (by 7% of its binding). Cells about twice as large moved 10 barriers by 0.05 eV on average (1.5% of their mean, but 45% of the smallest), and their binding energies by up to 7%, though the cases that depend most on the k-mesh weren't among them. In 4 cases VASP, on the same structures, differed by up to 0.02 eV in the barrier (at most 8%) and up to 0.13 eV in the binding energy (29% of that one).", "definitions": "A minimum counts if the guest has pulled none of the sheet's atoms from its place and lies within 3.7 Å of the defect's axis, or else only where no other was found. A landing is the lowest such one that an atom dropped from that side relaxed into, which can lie within the sheet, or at which the proposed paths stopped at over 0.5 Å from the middle on that side, if the way from there has the same top. A barrier is the path's top over that landing, so it leaves out the energy to get away again afterwards. The binding energy is the free atom's and the empty sheet's, less that of the deepest minimum that counts, which needn't lie on the path. A height is over the sheet's middle plane, as that lies about the atom. The solid metal is bcc Fe.", "empty_sheet": {"cell": "C69", "unstrained_lattice_constant_A": 2.455, "faces_are_alike": true, "widest_straight_channel_radius_to_the_nuclei_A": 1.91, "buckling_A": 0.0, "cell_moment_muB": {"r²SCAN+rVV10": 1.0, "HSE06+rVV10": 1.0, "rev-vdW-DF2": 1.0, "RPBE": 1.0}, "about_the_moments": "On the finer k-mesh r²SCAN+rVV10 gives the cell 0.5 μB, so these moments, and the splitting of any levels, come partly from the coarser one.", "work_function_of_the_upper_face_eV": 4.8, "about": "This is the lowest form that was found from starts near the plain cut. One whose atoms have hopped to other sites could be lower.", "largest_move_as_the_opening_relaxed_A": 0.47}, "free_atom_moment_muB": {"r²SCAN+rVV10": 4.0, "HSE06+rVV10": 4.0, "rev-vdW-DF2": 4.0, "RPBE": 4.0}, "outcome": "From above the atom relaxes as far as it does from below, so no barrier was found on the way in. What holds it back is the depth of its minimum. In r²SCAN+rVV10 the opening holds the atom 5.8 eV more tightly than the perfect sheet does, so getting away costs more than passing.", "energies": {"barrier_from_above_eV": {"r²SCAN+rVV10": 0.0}, "binding_energy_eV": {"r²SCAN+rVV10": 6.48, "HSE06+rVV10": 5.78, "rev-vdW-DF2": 6.28, "RPBE": 5.3}, "deepest_minimum_over_the_solid_metal_eV": {"r²SCAN+rVV10": -1.59}, "deepest_minimum_over_an_adatom_on_the_perfect_sheet_eV": {"r²SCAN+rVV10": -5.82, "HSE06+rVV10": -5.64, "rev-vdW-DF2": -5.74, "RPBE": -5.33}}, "agreement": {"binding_energy": "The 4 functionals span 1.18 eV (18% of r²SCAN+rVV10's value), and agree on the sign."}, "landing_from_above": {"height_A": -0.0, "nearest_neighbours_A": {"C": [1.82, 1.94, 1.95]}, "guest_hirshfeld_moment_muB": 2.63, "guest_bader_charge_e": 1.11, "sheet_bonds_opened": ["C–C from 1.84 to 2.51 Å"], "largest_move_of_a_sheet_atom_A": 0.41, "cell_moment_muB": {"r²SCAN+rVV10": 2.0, "HSE06+rVV10": 2.0, "rev-vdW-DF2": 2.0, "RPBE": 2.0}, "work_function_of_the_upper_face_eV": 4.47}, "deepest_minimum": {"height_A": -0.0, "nearest_neighbours_A": {"C": [1.93, 1.98, 2.12, 2.19]}, "guest_hirshfeld_moment_muB": 2.95, "guest_bader_charge_e": 1.19, "sheet_bonds_opened": ["C–C from 1.81 to 2.53 Å", "C–C from 1.84 to 2.52 Å"], "largest_move_of_a_sheet_atom_A": 0.58, "cell_moment_muB": {"r²SCAN+rVV10": 2.0, "HSE06+rVV10": 2.0, "rev-vdW-DF2": 2.0, "RPBE": 2.0}, "work_function_of_the_upper_face_eV": 4.43}, "structures": {"about": "Cartesian positions in Å, from r²SCAN+rVV10, of the guest and of 24 of the sheet's atoms about its way.", "cell": [[14.728, 0.0, 0.0], [-7.364, 12.755, 0.0], [0.0, 0.0, 14.0]], "empty": ["C -1.23 2.19 0.00", "C 0.00 1.60 0.00", "C -1.24 3.63 0.00", "C 1.39 -1.63 0.00", "C 2.46 -2.60 0.00", "C 2.37 -0.11 0.00", "C 3.69 -0.62 0.00", "C 1.23 2.19 0.00", "C 2.40 1.37 0.00", "C 0.00 4.33 0.00", "C 1.24 3.63 0.00", "C 3.74 -2.02 0.00", "C 3.64 2.16 0.00", "C -3.69 -0.61 0.00", "C -2.44 -4.03 0.00", "C -1.20 -4.69 0.00", "C -3.74 -2.02 0.00", "C -2.46 -2.60 0.00", "C -2.38 -0.10 0.00", "C -3.65 2.17 0.00", "C -2.40 1.37 0.00", "C 0.00 -3.87 0.00", "C -1.38 -1.64 0.00", "C 0.00 -2.23 0.00"], "landing_from_above": ["Fe -0.54 -0.33 0.00", "C -1.25 2.32 0.00", "C -0.08 1.57 0.00", "C -1.25 3.72 0.00", "C 1.32 -1.88 0.00", "C 2.48 -2.66 0.00", "C 2.44 0.02 0.00", "C 3.68 -0.61 0.00", "C 1.15 2.23 0.00", "C 2.37 1.44 0.00", "C -0.01 4.40 0.00", "C 1.20 3.66 0.00", "C 3.73 -2.01 0.00", "C 3.63 2.19 0.00", "C -3.63 -0.54 0.00", "C -2.44 -4.12 0.00", "C -1.21 -4.80 0.00", "C -3.65 -1.97 0.00", "C -2.43 -2.70 0.00", "C -2.41 0.19 0.00", "C -3.71 2.29 0.00", "C -2.48 1.60 0.00", "C 0.03 -4.08 0.00", "C -1.22 -2.02 0.00", "C 0.05 -2.62 0.00"], "deepest_minimum": ["Fe -0.23 -0.39 0.00", "C -1.21 2.32 0.00", "C -0.02 1.58 -0.01", "C -1.23 3.72 0.00", "C 1.14 -2.00 0.01", "C 2.40 -2.67 0.00", "C 2.43 0.17 -0.01", "C 3.63 -0.55 -0.01", "C 1.19 2.29 -0.01", "C 2.42 1.56 -0.01", "C 0.00 4.43 0.00", "C 1.21 3.71 0.00", "C 3.65 -1.98 0.00", "C 3.67 2.26 0.00", "C -3.58 -0.54 0.00", "C -2.45 -4.13 0.01", "C -1.23 -4.87 0.01", "C -3.64 -1.97 0.00", "C -2.42 -2.70 0.01", "C -2.34 0.17 0.00", "C -3.67 2.27 0.00", "C -2.43 1.58 0.00", "C 0.00 -4.21 0.01", "C -1.18 -2.06 0.01", "C 0.00 -2.81 0.01"]}, "run_times": ["relaxation with r²SCAN+rVV10 in our DFT code (2 atoms): 4 s on 8 vCPUs (AMD EPYC).", "starting structures, relaxed by the learned potential PET-MAD-S 1.6 (69 atoms): 50 s on 4 vCPUs (AMD EPYC).", "r²SCAN+rVV10 relaxations in our DFT code, with searches for lower electronic states, 23 runs (69 to 70 atoms): 84 to 340 s each on 16 vCPUs (AMD EPYC).", "a search for resting places and paths, by the learned potential PET-MAD-S 1.6 (70 atoms): 107 s on 8 vCPUs (Intel Xeon).", "single points in our DFT code, with searches for lower electronic states, by r²SCAN+rVV10, rev-vdW-DF2, RPBE, 4 runs (1 to 70 atoms): 339 to 691 s each on 16 vCPUs (AMD EPYC, Intel Xeon).", "HSE06+rVV10 single point in our DFT code, started from r²SCAN+rVV10's, with searches for lower electronic states, 4 runs (1 to 70 atoms): 24 to 42 s each on one H200.", "r²SCAN+rVV10 relaxation of the solid metal in our DFT code (1 atoms): 9 s on 8 vCPUs (AMD EPYC)."]}